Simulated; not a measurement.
{"material": "amorphous SiO₂/largely crystalline HfO₂ with an oxide layer of 75% Ca and 25% Ti", "family": "dipole layers between amorphous silica and largely crystalline hafnia", "design": {"dopant": "Ti", "codopant": "Ca", "share": 75}, "added_cations_1e14_per_cm2": {"Ca": 5.44, "Ti": 1.81}, "method": "Learned potentials made this structure. NEP89 quenched the two films, and PET-MAD relaxed them, and then, with every mass set to 25 u, melted the middle of the stack at 5000 K, held it at 3200 K for 4.5 ps, cooled it to 1400 K in 9 ps and then to 100 K, and relaxed it. r²SCAN at 500 eV (PAW, Γ point, dipole correction) then relaxed it for up to 12 steps, towards 0.12 eV/Å. Atoms tagged 0 stayed where the potentials put them, and those tagged 2 moved as one body. The undoped stacks' and crystalline oxides' values were calculated beforehand in the DFT code, with the same PAW files. A threshold shift is the vacuum step of a blank, which is the same stack with a layer of HfO₂, less this stack's.", "check_against_measurements": "This method missed its check: for six elements, differences between mean shifts were 0.32 V off, where 0.25 was allowed and predicting no change gives 0.44. That supports a large change's direction, and not its size. The other quantities are unchecked. No measured shift was compared for Ca. Measured with Ti alone, in other stacks: about +0.25 V for 1 nm of its oxide (Maeng et al., Applied Physics Letters 96, 082905, 2010).", "limits": "There is no silicon channel, gate metal or fixed charge, and the layer was put at the interface by hand. The potentials have no explicit long-range electrostatics. PET-MAD's energies favour large dipoles more than r²SCAN's do, so it probably exaggerates differences between layers. The slab's free faces can set its gap. The melt's height is fixed by an assumed volume for each oxide, which the added thickness mostly repeats.", "note": "This is one small glass. Its step scatters from glass to glass by 0.6 to 1.2 V, depending on the layer, so only the mean of many is a prediction. A state's shares are as the DFT code divides it among the atoms, and another division would give other shares.", "zero_of_the_shifts": "The blank only adds HfO₂ to HfO₂, which should shift nothing, yet its vacuum step lies 0.26 ± 0.05 V from that of the stack with no layer, for an unknown cause. So the zero of these shifts is unsure by about that much, and those from the blank were mostly more negative than the measured ones.", "threshold_shift_of_all_cells_V": {"mean": -0.563, "standard_error": 0.072, "cells": 128, "mean_from_the_stack_with_no_layer": -0.298}, "r2SCAN": {"vacuum_step_hafnia_less_silica_eV": -0.849, "slab_gap_eV": 3.24, "highest_filled_state_shares": {"O": 0.95, "Si": 0.0, "Hf": 0.04, "Ti": 0.0, "Ca": 0.0}, "lowest_empty_state_shares": {"O": 0.2, "Si": 0.01, "Hf": 0.01, "Ti": 0.77, "Ca": 0.02}, "threshold_shift_V": -1.013, "largest_force_left_eV_per_angstrom": 0.115, "dopants": {"Ca": {"effective_coordination_number": 4.52, "oxygen_bond_angstrom": 2.337, "share_of_its_oxygens_on_Si": 0.71, "share_of_its_oxygens_on_Hf": 0.62}, "Ti": {"effective_coordination_number": 4.36, "oxygen_bond_angstrom": 1.887, "share_of_its_oxygens_on_Si": 0.44, "share_of_its_oxygens_on_Hf": 0.44}}, "Si_O_Si_bridges": 37, "oxygens_on_one_Si": 22, "O_O_bonds": 0}, "structure_from_the_learned_potentials": {"cell_angstrom": [10.5, 10.5, 29.0], "elements": "O O O O Si O Si O O O O O Si O O Si Si Si O Si Si O O O Si O Si O O Si O O O Si O O O O O Si Si O O Si O O O O O Si Si O O O O O O Si Si O Si O O O Si Si O O Si O O Si O Hf Hf O O O O O O O O O O O O Hf O O Hf Hf O O O Hf Hf O O Hf O Hf Hf O Hf Hf Hf Hf O O Hf O Hf O O O O O O O O O O Hf O O O O Hf Hf Hf Hf O O O O Hf O Hf O O Hf O O O O Ti O O O O Ca Ti Ca O Ca O O Ca O Ca Ca", "tags": "010011110010000101000110111100010010000011101100100010111111000110101101212112222211122112221222111211121121112222121111211121222112122222212111111111111111111111", "positions_angstrom": [[7.958, 3.794, 7.832], [6.032, 8.378, 10.254], [5.118, 6.359, 5.531], [9.864, 5.05, 6.281], [2.894, 9.712, 9.732], [0.924, 2.924, 10.099], [3.789, 5.015, 10.578], [3.266, 8.756, 15.186], [9.252, 0.925, 7.983], [0.346, 1.408, 5.85], [5.049, 5.897, 10.113], [6.62, 9.999, 7.845], [1.799, 3.466, 8.794], [5.679, 4.941, 7.62], [5.818, 0.955, 5.672], [10.249, 9.091, 15.776], [1.825, 1.175, 6.527], [6.373, 6.761, 10.503], [1.164, 7.209, 6.738], [4.845, 2.131, 6.223], [5.746, 4.946, 5.988], [6.432, 3.29, 9.889], [6.05, 1.674, 12.06], [1.703, 10.051, 6.533], [0.964, 1.374, 10.791], [3.829, 7.216, 13.008], [9.135, 2.558, 16.287], [8.214, 3.106, 11.765], [5.318, 7.782, 7.861], [0.31, 5.913, 7.312], [3.46, 8.271, 6.186], [2.228, 4.903, 13.735], [8.858, 8.914, 9.012], [5.643, 9.071, 8.794], [2.942, 8.808, 11.078], [2.117, 8.838, 8.612], [7.311, 4.863, 5.523], [4.976, 3.59, 5.471], [1.847, 2.175, 7.815], [2.095, 8.552, 7.013], [9.063, 7.347, 9.542], [3.834, 2.55, 13.931], [7.73, 0.869, 10.148], [9.296, 1.217, 6.353], [9.392, 4.993, 13.261], [3.22, 3.986, 9.457], [4.357, 10.012, 9.112], [9.771, 6.56, 8.338], [7.616, 6.543, 9.523], [6.4, 3.652, 8.304], [5.002, 7.804, 6.261], [8.697, 2.614, 5.777], [6.79, 6.249, 12.018], [8.28, 0.032, 5.804], [10.22, 0.414, 10.33], [3.493, 8.003, 17.656], [2.58, 6.125, 10.871], [8.96, 0.074, 9.344], [4.28, 8.833, 16.462], [8.664, 8.694, 15.483], [6.719, 10.214, 6.208], [3.318, 1.574, 5.95], [5.481, 2.404, 7.733], [1.002, 1.493, 12.389], [3.675, 4.172, 13.555], [8.514, 4.124, 6.335], [2.277, 0.632, 10.158], [6.064, 8.851, 5.583], [7.118, 2.203, 10.93], [8.161, 3.849, 16.503], [1.253, 4.799, 8.045], [2.7, 7.445, 11.867], [6.249, 2.479, 21.705], [3.981, 9.4, 19.362], [7.713, 2.476, 23.098], [7.513, 9.94, 17.994], [10.188, 4.171, 19.928], [0.996, 5.979, 21.708], [0.996, 9.484, 21.705], [0.998, 2.482, 21.715], [8.971, 9.492, 21.507], [3.76, 7.733, 23.464], [7.829, 7.36, 19.155], [7.762, 4.668, 19.334], [4.607, 10.231, 17.312], [6.566, 4.225, 23.527], [3.723, 9.493, 21.509], [6.146, 5.979, 19.203], [9.819, 2.258, 17.744], [3.758, 4.231, 23.475], [5.136, 7.727, 21.998], [7.718, 5.976, 23.097], [5.077, 7.703, 19.861], [1.321, 7.732, 23.517], [8.974, 2.48, 21.516], [5.13, 0.729, 21.997], [6.256, 4.322, 15.847], [10.308, 6.012, 17.625], [0.198, 10.206, 14.726], [10.38, 0.732, 22.0], [4.869, 0.652, 19.774], [3.097, 3.686, 19.622], [1.003, 0.759, 18.214], [6.571, 7.727, 23.523], [1.681, 6.769, 17.771], [7.256, 9.966, 16.042], [7.718, 9.481, 23.094], [5.308, 1.659, 17.964], [9.827, 0.627, 19.738], [1.876, 1.18, 16.509], [2.468, 5.979, 23.094], [6.245, 9.478, 21.708], [2.467, 2.48, 23.102], [9.006, 4.231, 23.471], [5.845, 5.566, 17.338], [1.314, 0.729, 23.526], [5.77, 8.41, 15.952], [6.902, 3.269, 13.978], [10.344, 7.769, 19.8], [10.315, 3.068, 15.291], [9.005, 0.729, 23.472], [7.02, 2.148, 18.712], [5.036, 4.397, 19.936], [2.338, 6.928, 14.553], [6.563, 0.729, 23.523], [10.268, 9.501, 17.426], [3.756, 0.732, 23.471], [1.317, 4.233, 23.529], [10.383, 7.732, 21.995], [8.736, 2.738, 19.43], [8.955, 9.254, 19.21], [10.382, 4.229, 22.003], [5.682, 2.344, 16.057], [8.973, 5.982, 21.511], [9.01, 7.733, 23.464], [3.725, 5.977, 21.511], [2.467, 9.484, 23.092], [3.723, 2.484, 21.516], [5.13, 4.226, 22.002], [2.288, 5.356, 18.928], [6.247, 5.975, 21.712], [9.345, 5.965, 19.388], [2.128, 9.882, 19.082], [8.417, 1.205, 15.702], [4.115, 4.27, 11.975], [6.103, 0.211, 14.46], [7.724, 4.717, 12.929], [1.732, 2.395, 19.034], [2.297, 5.78, 16.229], [4.686, 4.988, 14.563], [9.824, 7.12, 10.896], [5.842, 7.184, 13.965], [5.698, 1.863, 13.889], [0.414, 5.454, 11.713], [3.942, 3.078, 17.951], [1.911, 3.407, 16.57], [7.316, 5.658, 14.63], [0.671, 7.706, 15.644], [9.429, 5.62, 15.513], [1.37, 7.389, 12.818], [9.607, 1.61, 13.573], [2.214, 0.538, 14.395]]}, "structure_after_r2SCAN": {"cell_angstrom": [10.5, 10.5, 29.0], "elements": "O O O O Si O Si O O O O O Si O O Si Si Si O Si Si O O O Si O Si O O Si O O O Si O O O O O Si Si O O Si O O O O O Si Si O O O O O O Si Si O Si O O O Si Si O O Si O O Si O Hf Hf O O O O O O O O O O O O Hf O O Hf Hf O O O Hf Hf O O Hf O Hf Hf O Hf Hf Hf Hf O O Hf O Hf O O O O O O O O O O Hf O O O O Hf Hf Hf Hf O O O O Hf O Hf O O Hf O O O O Ti O O O O Ca Ti Ca O Ca O O Ca O Ca Ca", "tags": "010011110010000101000110111100010010000011101100100010111111000110101101212112222211122112221222111211121121112222121111211121222112122222212111111111111111111111", "positions_angstrom": [[7.958, 3.794, 7.832], [6.034, 8.393, 10.242], [5.118, 6.359, 5.531], [9.864, 5.05, 6.281], [2.887, 9.737, 9.709], [0.902, 2.945, 10.079], [3.739, 5.065, 10.458], [3.06, 8.774, 14.91], [9.252, 0.925, 7.983], [0.346, 1.408, 5.85], [4.986, 5.944, 9.973], [6.62, 9.999, 7.845], [1.799, 3.466, 8.794], [5.679, 4.941, 7.62], [5.818, 0.955, 5.672], [9.972, 9.097, 15.476], [1.825, 1.175, 6.527], [6.323, 6.763, 10.383], [1.164, 7.209, 6.738], [4.845, 2.131, 6.223], [5.746, 4.946, 5.988], [6.435, 3.316, 9.884], [5.893, 1.624, 11.902], [1.703, 10.051, 6.533], [0.943, 1.386, 10.736], [3.715, 7.146, 12.866], [8.884, 2.567, 15.976], [8.169, 2.961, 11.746], [5.318, 7.782, 7.861], [0.31, 5.913, 7.312], [3.46, 8.271, 6.186], [2.024, 4.876, 13.47], [8.858, 8.914, 9.012], [5.643, 9.071, 8.794], [2.898, 8.859, 11.064], [2.117, 8.838, 8.612], [7.311, 4.863, 5.523], [4.976, 3.59, 5.471], [1.847, 2.175, 7.815], [2.095, 8.552, 7.013], [9.004, 7.336, 9.509], [3.627, 2.568, 13.729], [7.662, 0.819, 10.092], [9.296, 1.217, 6.353], [9.237, 5.012, 13.09], [3.237, 3.968, 9.378], [4.357, 10.012, 9.112], [9.771, 6.56, 8.338], [7.548, 6.561, 9.38], [6.4, 3.652, 8.304], [5.002, 7.804, 6.261], [8.697, 2.614, 5.777], [6.702, 6.231, 11.877], [8.28, 0.032, 5.804], [10.17, 0.445, 10.331], [3.194, 7.991, 17.353], [2.504, 6.158, 10.685], [8.93, 0.065, 9.329], [4.035, 8.843, 16.219], [8.394, 8.686, 15.15], [6.719, 10.214, 6.208], [3.318, 1.574, 5.95], [5.481, 2.404, 7.733], [1.008, 1.498, 12.319], [3.495, 4.189, 13.375], [8.514, 4.124, 6.335], [2.243, 0.659, 10.071], [6.064, 8.851, 5.583], [7.049, 2.143, 10.883], [7.926, 3.851, 16.273], [1.253, 4.799, 8.045], [2.611, 7.438, 11.731], [5.857, 2.629, 21.394], [3.605, 9.488, 19.06], [7.322, 2.627, 22.786], [7.154, 10.125, 17.684], [9.831, 4.318, 19.607], [0.604, 6.13, 21.397], [0.604, 9.634, 21.394], [0.607, 2.633, 21.404], [8.58, 9.643, 21.196], [3.368, 7.883, 23.153], [7.449, 7.523, 18.852], [7.404, 4.809, 19.017], [4.26, 10.254, 17.054], [6.174, 4.375, 23.216], [3.331, 9.644, 21.197], [5.788, 6.098, 18.903], [9.507, 2.218, 17.438], [3.366, 4.381, 23.163], [4.744, 7.878, 21.687], [7.327, 6.126, 22.785], [4.71, 7.836, 19.558], [0.929, 7.882, 23.206], [8.582, 2.63, 21.204], [4.738, 0.88, 21.686], [6.023, 4.338, 15.641], [9.974, 6.155, 17.374], [-0.04, 10.179, 14.408], [9.988, 0.883, 21.688], [4.473, 0.764, 19.481], [2.791, 3.686, 19.283], [0.666, 0.777, 17.886], [6.18, 7.878, 23.212], [1.376, 6.793, 17.531], [7.029, 10.004, 15.73], [7.327, 9.631, 22.783], [5.054, 1.656, 17.693], [9.502, 0.737, 19.458], [1.594, 1.139, 16.206], [2.076, 6.13, 22.783], [5.854, 9.629, 21.397], [2.075, 2.631, 22.791], [8.614, 4.382, 23.16], [5.553, 5.655, 17.04], [0.923, 0.88, 23.215], [5.54, 8.441, 15.756], [6.595, 3.341, 13.754], [9.954, 7.919, 19.511], [10.081, 3.086, 15.02], [8.614, 0.879, 23.161], [6.698, 2.271, 18.488], [4.662, 4.539, 19.619], [2.16, 6.922, 14.379], [6.171, 0.88, 23.212], [9.889, 9.582, 17.096], [3.365, 0.883, 23.159], [0.926, 4.384, 23.218], [9.992, 7.882, 21.684], [8.443, 2.861, 19.106], [8.577, 9.385, 18.928], [9.99, 4.379, 21.692], [5.486, 2.328, 15.793], [8.581, 6.132, 21.2], [8.619, 7.884, 23.153], [3.334, 6.127, 21.2], [2.076, 9.634, 22.781], [3.332, 2.635, 21.205], [4.739, 4.376, 21.691], [1.956, 5.372, 18.665], [5.855, 6.126, 21.401], [8.961, 6.114, 19.098], [1.735, 9.83, 18.732], [8.164, 1.241, 15.327], [4.061, 4.326, 11.847], [5.768, 0.165, 14.237], [7.57, 4.707, 12.782], [1.42, 2.415, 18.674], [1.918, 5.735, 15.986], [4.413, 5.013, 14.451], [9.669, 7.086, 10.898], [5.745, 7.249, 13.786], [5.46, 1.86, 13.714], [0.324, 5.4, 11.612], [3.69, 3.083, 17.63], [1.72, 3.356, 16.187], [7.133, 5.653, 14.439], [0.451, 7.748, 15.4], [9.262, 5.622, 15.291], [1.255, 7.379, 12.631], [9.495, 1.553, 13.319], [2.05, 0.417, 14.152]]}, "run_times": ["melt and quench of 2 cells with the learned potential PET-MAD, 64 runs (162 atoms): 3,599 to 6,695 s each on 4 vCPUs (AMD EPYC, Intel Xeon).", "r²SCAN relaxation, 128 runs (162 atoms): 122 to 796 s each on 16 vCPUs (AMD EPYC, Intel Xeon).", "HSE06 single point, 4 runs (162 atoms): 448 to 781 s each on 16 vCPUs (AMD EPYC, Intel Xeon)."]}